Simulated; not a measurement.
{"film": "amorphous Ga₂O₃", "defect": "an oxygen vacancy", "method": "Plane-wave PAW DFT in VASP 6.6.1, with the potentials In_d, Ga_d_GW, Zn, O and H, at 450 eV, in a periodic amorphous cell of about 72 metal atoms, made self-consistent at the one k-point (¼, ¼, ¼). Each run begins with a rough one in PBEsol, which in a charged cell gives a BRMIX warning, as it starts from neutral atoms. Every run is a single point at a structure that r²SCAN relaxed in our DFT code, in a cell that a learned potential had quenched. A defect's structure is a minimum from a search about one site. It needn't be the lowest there, nor its charge the stable one. The cell has one defect for about 100 O, and a uniform background cancels any charge. Its O are matched to the perfect film's by the least movement, which also names any vacant site, and a distance from the defect is from the nearest of that site and its H. r²SCAN and LAK are meta-GGAs, and HSE06 is a screened hybrid. A quadrupole coupling, as NMR sees it, is C_Q = eQV_zz/h, where V_zz is the largest principal value in size of the electric field gradient at the nucleus, with the atoms at rest and no spin. η is that tensor's asymmetry, from 0 to 1, and near 1 the sign of C_Q means little. Q is 2.85783 for ²H, −25.58 for ¹⁷O, 772 for ¹¹⁵In, 107 for ⁷¹Ga and 122 for ⁶⁷Zn, in mb (Pyykkö, Mol. Phys. 116, 1328, 2018), the last good to 8%. The cores are frozen, so their polarisation is left out. The atoms described are any H, any hydroxyl's O, the nearest metal to any H on metal and, where electrons are trapped, the nearby metal or pair of metals whose spheres gain most s electrons in r²SCAN. Beside an H, those must also match the metals that hold the electrons in our DFT code. If that leaves no O or no metal, the most changed one is added, which is that within 4 Å whose 1s level the defect moves most, up or down. In, Ga and Zn count as bonded to O within 2.65, 2.35 and 2.5 Å, and to H within 2.45, 2.2 and 2.25, and H to O within 1.3.", "film's_making": "The film is modelled by 8 cubic, periodic and stoichiometric cells of 180 atoms, with no surface and no hydrogen of their own. A learned potential cooled each from a melt, at 10 K/ps from 1,900 to 700 K, at no pressure. r²SCAN relaxed the cells to zero pressure, though a cube keeps a shear stress of about 1 GPa, and aged them: it put a vacancy (neutral, and +2) or a proton at each O, or a hydride beside each metal atom, relaxed, undid that and relaxed again, and kept any form that was over 0.04 eV lower with no O–O or metal–metal bond. A wider search can still find lower ones. A sputtered or ALD film isn't made so, and its structure may differ.", "known_errors": "Against PySCF's r²SCAN with all electrons in 11 small molecules, the gradients at In, Ga and Zn were on average 10 to 12% too small with the usual potentials, and 2 to 4% with semicore ones, which free the next s and p shells. With either they were about 4% too small at O, and 3% too large at H. In four cells of amorphous InGaZnO₄, semicore potentials raised In's by 10%, Ga's by 9% and Zn's by 4%. No value here is corrected for that. In five defects' cells with the usual potentials, a cutoff of 600 eV or four k-points moved an element's in r²SCAN by under 1% on average. No larger cell was tried, and no second code has repeated a film.", "lab_check": "Against seven measured couplings of Zn, Ga and O in crystalline oxides and hydroxides, r²SCAN's median miss was 20%, which misses our bar of 15%, LAK's 20% and HSE06's 18%. r²SCAN's were 20 to 26% too small at three Ga, 43% at the one Zn, and up to 17% too large at three O. With semicore potentials, which we tried afterwards, its median miss was 18%. We found none at In or H, or in a film.", "series": "Quadrupole couplings: oxygen vacancies in amorphous Ga₂O₃", "cell": {"name": "cell 5, site 136", "atoms_with_no_defect": "Ga72 O108", "side_Å": 12.87, "film's_density_g/cm³": 5.26}, "charge": "+2", "metals_about_the_vacant_site_in_the_perfect_film": "Ga3", "atoms_within_4_Å_of_the_defect_or_described_below,_by_their_numbers_in_this_cell,_xyz_in_Å": "the vacant site: 0.00 0.00 0.00; Ga 55: 0.70 -1.77 0.26; O 88: -1.25 -1.76 0.09; O 84: -1.58 1.71 -0.10; Ga 58: -0.93 1.49 1.61; O 172: 1.59 -0.89 1.69; O 98: 1.84 -1.26 -1.10; O 150: 0.85 2.00 1.58; O 138: -0.03 1.25 -2.38; Ga 36: 2.25 0.82 1.35; O 104: -1.45 -0.06 2.50; Ga 16: -0.54 2.67 -1.32; O 100: 2.84 1.29 -0.37; Ga 17: -2.27 -1.51 1.68; Ga 23: -3.13 0.84 -0.80; O 135: -2.64 -0.30 -2.19; O 102: -0.04 -1.55 -3.11; Ga 47: -1.17 0.04 -3.31; O 127: 0.79 -3.59 0.46; O 178: -3.69 -0.06 0.72; Ga 68: 3.55 -0.24 -1.28; Ga 8: 1.63 -2.25 -2.66; Ga 70: -2.17 -3.00 -1.06; O 74: 0.76 3.76 -0.65", "nuclei": [{"nucleus": "¹⁷O of atom 88", "is": "the most changed O within 4 Å", "neighbours_(and_how_many_O_each_metal_has)": "Ga at 1.91 Å (5 O), Ga at 1.92 Å (4 O), Ga at 1.96 Å (4 O)", "from_the_defect_Å": 2.16, "in_the_perfect_film": "Ga at 1.81 Å (4 O), Ga at 1.83 Å (4 O)", "moved_from_there_Å": 0.38, "in_the_perfect_film_in_r²SCAN": {"C_Q_MHz": 4.87, "η": 0.92}, "C_Q_MHz": {"r²SCAN": 6.74, "LAK": 6.46, "HSE06": 6.87}, "η": {"r²SCAN": 0.38, "LAK": 0.39, "HSE06": 0.37}}, {"nucleus": "⁷¹Ga of atom 70", "is": "the most changed metal within 4 Å", "neighbours": "O at 1.81, 1.85, 1.91 and 1.92 Å; nearest metal Ga at 2.91 Å", "from_the_defect_Å": 3.85, "in_the_perfect_film": "O at 1.81, 1.81, 1.83 and 1.93 Å; nearest metal Ga at 2.86 Å", "moved_from_there_Å": 0.34, "in_the_perfect_film_in_r²SCAN": {"C_Q_MHz": 30.8, "η": 0.35}, "C_Q_MHz": {"r²SCAN": 26.6, "LAK": 26.8, "HSE06": 27.5}, "η": {"r²SCAN": 0.57, "LAK": 0.57, "HSE06": 0.57}}], "other_atoms_within_4_Å": {"columns": "the atom (and its neighbours), its distance from the defect in Å, C_Q in MHz in the perfect film in r²SCAN, the same here in r²SCAN, LAK and HSE06, and η here in r²SCAN", "rows": ["Ga 55 (4 O) 1.92 -28.0 -16.2 -16.2 -16.7 0.23", "O 84 (Ga3) 2.33 5.53 6.03 5.56 6.27 0.24", "Ga 58 (4 O, was 5 O) 2.38 -8.1 -13.8 -13.8 -14.4 0.73", "O 172 (Ga3) 2.48 5.87 6.97 6.62 7.11 0.11", "O 98 (Ga3) 2.49 6.45 6.79 6.40 6.98 0.37", "O 150 (Ga3) 2.69 6.21 6.29 5.87 6.51 0.42", "O 138 (Ga3) 2.69 6.19 5.42 5.06 5.60 0.23", "Ga 36 (4 O) 2.75 11.8 -9.4 -9.4 -9.9 0.64", "O 104 (Ga3) 2.89 6.15 6.21 5.91 6.33 0.15", "Ga 16 (4 O) 3.03 14.9 -16.0 -16.1 -16.7 0.49", "O 100 (Ga3) 3.14 6.02 5.77 5.44 5.92 0.32", "Ga 17 (5 O, was 4 O) 3.20 22.4 -16.0 -16.3 -16.6 0.53", "Ga 23 (4 O) 3.34 15.3 12.6 12.6 13.0 0.65", "O 135 (Ga3) 3.44 6.79 6.03 5.73 6.17 0.53", "O 102 (Ga3) 3.48 6.17 5.11 4.81 5.31 0.82", "Ga 47 (5 O, was 4 O) 3.51 -13.4 -19.2 -19.4 -19.9 0.84", "O 127 (Ga4) 3.70 -3.29 -2.59 -2.45 -2.69 0.65", "O 178 (Ga3, was Ga2) 3.76 5.49 6.09 5.70 6.26 0.64", "Ga 68 (6 O, was 5 O) 3.78 16.0 14.8 15.1 15.2 0.39", "Ga 8 (4 O) 3.85 -13.6 14.5 14.4 14.7 0.80", "O 74 (Ga3) 3.89 6.08 6.10 5.74 6.28 0.30"]}, "run_times": ["r²SCAN ground state, with core levels and field gradients, in VASP, 2 runs (179 to 180 atoms): 496 to 764 s each on 16 vCPUs (AMD EPYC, Intel Xeon).", "LAK ground state, with core levels and field gradients, in VASP (179 atoms): 508 s on 16 vCPUs (Intel Xeon).", "HSE06 ground state, with core levels and field gradients, in VASP (179 atoms): 3,060 s on 16 vCPUs (Intel Xeon)."]}